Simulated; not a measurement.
{"formula": "Ba3CrO6", "space_group": "Cmc2_1", "property": "pair of antisites", "of": {"defect": "Ba and Cr on each other's sites", "ends_as": "another defect, in which an exchanged atom lies far from the site that it was given", "charge": 0}, "method": {"name": "r²SCAN supercell, relaxed in a fixed cell", "program": "dft", "known_error": "It wasn't checked against measurement; in our tests larger cells changed it by up to 0.52 eV, and may change it by more where the two atoms aren't neighbours or leave their sites."}, "notes": ["Two nearby atoms of unlike elements, from among Ba and Cr, were exchanged in a supercell of 60 atoms that repeats every 10.3 Å, and all atoms were relaxed in the fixed cell.", "This functional tends to spread holes that may really be localised, with a distortion and a deep level, and no starting structure was made to localise a single one.", "Only the neutral defect was calculated, though in a crystal with a gap a charged one may cost less.", "An element's sites are numbered in the order in which the structure lists them."], "caution": "Some of these results are doubtful; see the notes after them.", "structure": {"cell": {"a": 10.083, "b": 12.743, "c": 6.285}, "sites": [["Ba", "4a", 0, 0.0964, 0], ["Ba", "8b", 0.206, 0.4017, 0.0157], ["Cr", "4a", 0, 0.3142, 0.5646], ["O", "4a", 0, 0.3038, 0.3037], ["O", "4a", 0, 0.4385, 0.6426], ["O", "8b", 0.1315, 0.2579, 0.6694], ["O", "8b", 0.1624, 0.0046, 0.2599]], "relaxed_in": "r²SCAN", "starting_structure": "a calculated one from the Alexandria database"}, "values": {"energy_to_exchange_two_nearby_atoms_eV": 4.03}, "ground_state": {"method": "r²SCAN", "program": "dft", "energy_above_hull_meV_per_atom": 18, "magnetic_order": "none"}, "notes_on_the_results": {"notes": ["Those differ slightly, which adds to the error of any difference between the runs, and can by itself fail a check.", "The cheapest pair is Ba2–Cr (4.06 Å), whose exchange takes 4.03 eV.", "The exchanged Cr ends 0.9 Å and the exchanged Ba ends 0.9 Å from the site that it was given, so the energy is that of what the swap turns into, and not of a plain pair of antisites. The distances that shorten by 0.4 Å or more, to under 3.6 Å, are 1 Cr–O from 2.78 to 1.61 Å, 2 Cr–O from 2.41 to 1.66 Å, 1 Cr–O from 3.02 to 1.81 Å, 1 Ba–O from 3.02 to 2.49 Å, 2 Ba–O from 3.24 to 2.66 Å, 1 Ba–O from 3.17 to 2.74 Å and 18 more, which may include new bonds. In all, 1 Cr, 1 Ba and 7 O move by 0.7 to 2.6 Å.", "The exchanged atoms' moments: Cr +0.4 μB, against +0.0 on its own site. Each is counted in a sphere whose size follows the atom's shortest bond, so part of a change can come from that. It has a moment of 1.84 μB. The crystal's gap in r²SCAN is 0.94 eV, and the swap leaves 4.0 empty states in it, about 0.5 eV above the valence band, and 1.0 holes in the valence band or near it.", "A learned potential (PET-OMat) gave DFT its first guesses. It also pushed the atoms around this pair to look for other minima, and the lowest that it reached in that way led DFT to the same energy as another starting structure. Also relaxed: Ba2–Cr (4.18 Å), 0.17 eV higher; Ba2–Cr (3.69 Å), 0.24 eV higher. A further pair was relaxed only with that potential, which can't rule out Ba1–Cr (3.90 Å).", "The remaining notes are on the crystal's structure and ground state.", "At its size, the gap in r²SCAN is typically 20 to 40% too narrow, by our tests, and can be under half the real one."]}, "run_times": {"this_property": ["The learned potential PET-OMat, relaxations of a supercell with an antisite pair (60 atoms, 4 defect positions): 2.7 min on 16 vCPUs (AMD EPYC).", "r²SCAN relaxation in a fixed cell, 13 runs (60 atoms, 8 k-points): from 26 s (9 steps) to 6.7 min (spin-polarised, 16 steps) on 16 vCPUs, summing to 34 min.", "r²SCAN single point, 10 runs (60 atoms, spin-polarised): from 26 s (8 k-points) to 7.1 min (36 k-points) on 16 vCPUs, summing to 16 min.", "r²SCAN single point, 2 runs (20 atoms): 22 s (24 k-points) and 71 s (108 k-points) on 4 vCPUs (Intel Xeon).", "r²SCAN single point (60 atoms, 8 k-points, spin-polarised): 4.3 min on 16 vCPUs (Intel Xeon).", "Together these used 15 vCPU-hours.", "Its runs, timed or not, include those on the perfect crystal."]}}